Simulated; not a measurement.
{"formula": "MgTiO3", "space_group": "R-3", "property": "point defect", "of": {"defect": "Al on Ti's site"}, "method": {"name": "HSE06 supercell at one k-point, with the atoms held where r²SCAN left them after a search in PBEsol, and corrected for its size", "program": "VASP 6.6.1, with our DFT code for the band gap and the permittivities, and pydefect 0.10.1 for the correction", "known_error": "Only two deep acceptors' levels were checked, which were 0.06 and 0.13 eV deeper than measured; it binds localised holes less deeply than our study in r²SCAN, by up to 2 eV in the widest gaps."}, "notes": ["Charges from +3 to −1 were calculated, in a supercell of 80 atoms whose images lie 10.1 Å apart. There, at one mean-value k-point, away from Γ, VASP relaxed 14 defect structures with PBEsol, and then, with r²SCAN, the best at each charge that the defect held. A relaxation stops, often at its first step in the second functional, once it is predicted to gain under 4 meV more in the first or 8 meV in the second, and that gain is counted. One that runs out of steps may have up to 50 meV left. The size correction (after Kumagai and Oba) uses a static permittivity of 12 to 21 by axis.", "This Al has no valence electron left to give once the defect's charge is −1, so at +1 the further holes are on the host's atoms, some of which may have formed a new bond. Only the nearest neighbours are listed, so longer bonds may be left out.", "In such a compound of Ti, HSE06's gap may be too wide as well as too narrow, and the levels' depths err with it.", "The remaining notes are on the crystal's structure and ground state.", "In a wide-gap oxide of Ti, V, Nb, Ta, Mo or W, the gap in r²SCAN is typically 0 to 15% below the measured edge of absorption, by our tests."], "caution": "Some of these results are doubtful; see the notes after them.", "values": {"host_band_gap_eV": 5.31, "stable_charges": null, "transition_levels": [{"charges": "+2/+1", "above_valence_band_eV": null, "below_conduction_band_eV": null}, {"charges": "+1/0", "above_valence_band_eV": null, "below_conduction_band_eV": null}, {"charges": "0/-1", "above_valence_band_eV": 1.05, "below_conduction_band_eV": 4.26}]}, "structure": {"cell": {"a": 5.054, "c": 13.879}, "sites": [["Mg", "6c", 0, 0, 0.1454], ["Ti", "6c", 0, 0, 0.356], ["O", "18f", 0.0177, 0.3717, 0.92]], "relaxed_in": "r²SCAN", "starting_structure": "a measured one from the Crystallography Open Database"}, "ground_state": {"method": "r²SCAN", "program": "our DFT code", "energy_above_hull_meV_per_atom": 0, "magnetic_order": "none"}, "notes_on_the_results": {"notes": ["VASP then ran HSE06 on five of the defect's structures and on the perfect cell, with the atoms held. Those are the states that were stable in r²SCAN or might become so, and the hybrid hasn't tested any other charge. The valence-band top is the perfect cell's highest level, moved by r²SCAN's step from its k-point to the true top, and the gap of 5.3 eV is HSE06's by our DFT code.", "The study in r²SCAN has these doubts. The closed shell at a charge of +1 came out unstable beside a stable open one, from whose structure it wasn't started. So a lower form or spin of it may have been missed, and its energy and levels aren't settled. By this method a hole also traps itself in the perfect crystal, by 0.70 eV, so no more than the rest of its depth binds it to the defect. The hybrid ran only on its structures, so a level beside a charge of +1 isn't settled here either.", "As the Fermi level rises through the gap, the defect's charge seems to go from +2 to +1, then 0, then −1. (+2/+1) isn't settled, and came out 0.50 eV above the valence-band top and 4.81 eV below the conduction-band bottom. (+1/0) isn't settled, and came out 0.91 eV above the valence-band top and 4.40 eV below the conduction-band bottom. (0/−1) lies 1.05 eV above the valence-band top and 4.26 eV below the conduction-band bottom.", "Counting from the valence-band top, the study from r²SCAN's energies, in the same gap, has (+2/0) unsettled at 0.48 eV; (0/−1) at 1.51 eV. That study's energy at a charge of 0 isn't plain r²SCAN's, whose self-interaction tends to spread a carrier. The trapped hole's energy is taken from its orbital, as calculated in the same structure without that carrier. Not all of that study's levels are settled.", "At a charge of −1, it has 6 O at 1.87 to 2.04 Å, where Ti had 6 O at 1.86 to 2.10 Å. At a charge of 0, with one unpaired electron and 76% of the atoms' spin on one O, it has 6 O at 1.85 to 2.03 Å, where Ti had 6 O at 1.86 to 2.10 Å. At a charge of +1, it has 6 O at 1.81 to 2.04 Å, where Ti had 6 O at 1.86 to 2.10 Å, and lies 0.4 Å off the site, and one O atom has moved 1.0 Å off its site. At a charge of +2, with one unpaired electron and 49% of the atoms' spin on one O, it has 6 O at 1.80 to 2.06 Å, where Ti had 6 O at 1.86 to 2.10 Å, and lies 0.4 Å off the site, and one O atom has moved 1.2 Å off its site.", "At a charge of +2, HSE06 leaves a force of 1.8 eV/Å, net of any in the perfect cell, on an atom, so that state might gain up to some tenths of an eV by relaxing. With self-interaction taken out, the study in r²SCAN traps a hole 1.51 eV from the valence-band top, at a charge of 0. Methods can differ by half an eV or more on such a carrier, even on one structure."]}, "run_times": {"this_property": ["Our DFT code, r²SCAN single point (10 atoms, 98 k-points): 4 s on 4 vCPUs (AMD EPYC).", "Our DFT code, HSE06 single point with band energies (10 atoms, 4×4×4 k-mesh, bands at 4 k-points): 26 s on 16 vCPUs (AMD EPYC).", "Our DFT code, r²SCAN single point with band energies (10 atoms, 6×6×6 k-mesh, bands at 4 k-points): 7 s on 4 vCPUs (AMD EPYC).", "Our DFT code, r²SCAN DFPT Γ-point phonons, permittivity and Born charges with their ground state (10 atoms, 98 k-points, 98-point k-mesh for the density and further k-points of its own for the field's response): 7 s on 16 vCPUs (AMD EPYC).", "pydefect, finite-size charge corrections, 24 runs: 1 to 3 s each on 4 vCPUs, summing to 57 s.", "Its runs, timed or not, include those on the perfect crystal, and the semilocal search for the defect's structures."]}}